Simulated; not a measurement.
{"formula": "Be2C", "space_group": "Fm-3m", "property": "relaxed structure and ground state", "method": {"name": "rVV10", "program": "VASP 6.6.1", "in_general": "The crystal is relaxed with density functional theory in VASP, a plane-wave PAW code, using rVV10, a nonlocal van der Waals functional, with spin. DFT starts from a learned potential's guess (PET-MAD or PET-OMat) where that lies near the starting structure, and from the starting structure too where the guess goes far. A few collinear magnetic orders are tried wherever a moment survives, and the relaxation keeps the starting symmetry unless such an order lowers it. All this is at 0 K, for perfectly ordered crystals, without zero-point energy, spin–orbit coupling or a Hubbard U. VASP gives the energies, forces and stresses, and our own optimiser moves the atoms and the cell, with the stress corrected for the finite cutoff."}, "structure": {"cell": {"a": 4.333}, "sites": [["Be", "8c", 0.25, 0.25, 0.25], ["C", "4a", 0, 0, 0]], "relaxed_in": "rVV10", "starting_structure": "a measured one from the Crystallography Open Database", "before_relaxation": {"space_group": "Fm-3m", "cell": {"a": 4.33}, "sites": [["Be", "8c", 0.25, 0.25, 0.25], ["C", "4a", 0, 0, 0]]}}, "values": {"volume_Å3_per_atom": 6.78, "density_g_per_cm3": 2.45, "formation_energy_eV_per_atom": -0.188, "band_gap_eV": 1.37, "least_direct_gap_eV": 4.11, "magnetic_order": "none"}, "measured": ["Measured at an unlisted temperature: a = 4.330 Å (Wyckoff, Crystal Structures, volume 1, 1963; COD 9009053). The relaxed volume is 0.2% larger."], "notes_on_the_results": {"notes": ["Relaxed Be₂C: space group Fm-3m, 3 atoms in the primitive cell, 6.78 Å³ per atom, 2.45 g/cm³", "Neighbours: Be has 4 C at 1.88 Å [BeC₄ tetrahedron]. C has 8 Be at 1.88 Å [CBe₈ cube]. The shortest Be–Be distance is 2.17 Å.", "Formation energy: −0.188 eV per atom, from hcp Be (space group P6_3/mmc) and graphite (space group P6_3/mmc).", "Magnetism: no moments survive from a start with parallel spins.", "Band gap (rVV10): 1.37 eV, indirect, from Γ to X. The least direct gap is 4.11 eV, at Γ."]}, "run_times": {"this_calculation": ["VASP, rVV10 single point, 2 runs (3 atoms): 8 s (10×10×10 k-mesh) and 10 s (6×6×6 k-mesh, spin-polarised, light settings) on 16 vCPUs.", "The learned potential PET-OMat, finite-difference Hessian to precondition DFT's relaxation (3 atoms): 12 s on 4 vCPUs (AMD EPYC).", "VASP, rVV10 relaxation (3 atoms, 6×6×6 k-mesh, 3 steps): 13 s on 16 vCPUs (AMD EPYC).", "VASP, rVV10 single point with band energies (3 atoms, 432 k-points, bands at 142 k-points): 16 s on 16 vCPUs (Intel Xeon).", "Together these used 13 vCPU-minutes."]}}